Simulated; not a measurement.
{"film": "amorphous In–Zn oxide (In:Zn = 1:3)", "defect": "one added H", "method": "Plane-wave PAW DFT in VASP 6.6.1, with the potentials In_d, Ga_d_GW, Zn, O and H, at 450 eV, in a periodic amorphous cell of about 72 metal atoms, made self-consistent at the one k-point (¼, ¼, ¼). Each run begins with a rough one in PBEsol, which in a charged cell gives a BRMIX warning, as it starts from neutral atoms. Every run is a single point at a structure that r²SCAN relaxed in our DFT code, in a cell that a learned potential had quenched. A defect's structure is a minimum from a search about one site. It needn't be the lowest there, nor its charge the stable one. The cell has one defect for about 100 O, and a uniform background cancels any charge. Its O are matched to the perfect film's by the least movement, which also names any vacant site, and a distance from the defect is from the nearest of that site and its H. The O K edge is the absorption of X-rays by one O's 1s electron, in the dipole approximation, as the mean of three polarisations. The cell is made self-consistent, without spin, with a whole 1s electron or half of one taken from that O and from the cell, in the meta-GGA r²SCAN or LAK. With that density held, the empty levels are found at four special k-points. A line's energy is its level, plus the cost in total energy of the whole hole in the same functional, plus one constant for each method, which puts crystalline ZnO's highest peak at 537.6 eV, the median of seven published spectra, which span 1.1 eV. Lines are Gaussians, 1 eV wide at half height, and there are no vibrations or excitations of a second electron. Everything is for 528 to 548 eV. The edge is where the cross-section first reaches 0.25 Mb, the mean energy is weighted by it, and a peak is a maximum that stands out by 3% of the highest. An initial-state shift is the depth of r²SCAN's 1s level with no hole, less the mean in the perfect cell. For that, the levels of the half of the atoms that lie furthest from the defect are aligned with the perfect cell's. The O is the hydroxyl's, or at a vacancy the one within 4 Å whose level the vacancy changes most, up or down. It's compared with the O at the same site of the perfect film. A film's spectrum would be the mean over all its O. The initial-state shifts aren't corrected for the charged defect's periodic images or background. In, Ga and Zn count as bonded to O within 2.65, 2.35 and 2.5 Å, and to H within 2.45, 2.2 and 2.25, and H to O within 1.3.", "film's_making": "The film is modelled by 7 cubic, periodic and stoichiometric cells of 153 atoms, with no surface and no hydrogen of their own. A learned potential cooled each from a melt, at 30 K/ps from 1,900 to 700 K, at no pressure. Most compositions were cooled more slowly, but those like this one then tend to crystallise. 3 more of this film's cells were dropped for beginning to crystallise. r²SCAN relaxed the cells to zero pressure, though a cube keeps a shear stress of about 1 GPa, and aged them: it put a vacancy (neutral, and +2) or a proton at each O, or a hydride beside each metal atom, relaxed, undid that and relaxed again, and kept any form that was over 0.04 eV lower with no O–O or metal–metal bond. A wider search can still find lower ones. A sputtered or ALD film isn't made so, and its structure may differ.", "known_errors": "At three sites in r²SCAN with a whole hole, a 3×3×3 mesh in place of the four k-points changed the cross-section by 1% on average, and moved the edge and peaks by at most 0.1 eV, though a faint peak can come or go. No larger cell was tried, and no second code has repeated a spectrum.", "lab_check": "Six measured peaks of crystalline β-Ga₂O₃, In₂O₃ and Mg(OH)₂ were compared with our nearest ones. On the scale that we had fixed beforehand, from the highest peaks of ZnO and MgO, r²SCAN's with a whole hole were 1.0 eV off on average, or 30% of the peaks' spacing, which misses our bar of 15%. That matched different peaks of MgO, so after seeing the spectra we set the scale here on ZnO alone. On it the miss is 0.5 eV (15%) with a whole hole in either functional, which is no fresh test. Half a hole does as well on the oxides, but gives no separate first peak in the hydroxide. The heights weren't checked, and we found no measured spectrum of a film like these or of a defect.", "series": "O K edges: added H atoms in amorphous In–Zn oxide (In:Zn = 1:3)", "cell": {"name": "cell 6, site 104", "atoms_with_no_defect": "In18 Zn54 O81", "side_Å": 12.46, "film's_density_g/cm³": 6.03}, "charge": "+1", "hydrogen_is": "a hydroxyl", "atoms_within_4_Å_of_the_defect_or_described_below,_by_their_numbers_in_this_cell,_xyz_in_Å": "H 153: 0.00 0.00 0.00; O 98: 0.76 0.26 0.59; O 100: -0.90 -0.77 -1.16; Zn 18: 0.36 -2.21 -0.70; Zn 71: 1.19 -0.97 2.03; In 17: 0.66 2.26 1.09; O 94: 2.00 -1.31 -1.44; In 5: 2.00 0.75 -1.98; Zn 56: -2.75 -0.43 -0.87; O 99: -1.12 2.77 -0.21; O 102: 1.49 -2.51 0.88; O 142: 1.52 2.53 -0.96; Zn 53: -0.63 -0.45 -3.08; O 104: -0.57 -1.47 2.91; O 126: -0.94 1.68 2.72; O 113: 0.30 1.30 -3.26; Zn 44: -2.14 -1.98 1.98; Zn 64: 3.17 -1.78 0.08; O 91: -3.57 0.67 0.60; In 0: -0.20 3.09 -2.19; Zn 55: -2.98 2.34 -0.46; Zn 49: -0.56 0.18 3.85", "about_this_form": ["A wider search in r²SCAN has since found a lower form at this site and charge.", "The film doesn't go back once this defect is undone, so its changes include a lasting rearrangement."], "O": "atom 98", "is": "a hydroxyl's O", "neighbours_(and_how_many_O_each_metal_has)": "Zn at 1.94 Å (4 O), In at 2.06 Å (6 O); H at 0.999 Å", "from_the_defect_Å": 1.0, "in_the_perfect_film": "Zn at 1.93 Å (4 O), Zn at 1.93 Å (4 O), In at 2.02 Å (4 O)", "moved_from_there_Å": 0.32, "initial-state_shift_in_r²SCAN_eV": 0.08, "of_which_the_change_from_the_perfect_film_eV": 0.42, "absorption_in_the_perfect_film": {"cross-section_in_Mb_at_every_0.5_eV_from_528_eV": {"r²SCAN, whole hole": "0.00 0.00 0.00 0.00 0.02 0.07 0.16 0.29 0.42 0.53 0.64 0.70 0.68 0.71 0.79 0.91 1.04 0.96 0.79 0.68 0.66 0.67 0.60 0.49 0.44 0.42 0.36 0.30 0.31 0.36 0.40 0.41 0.38 0.37 0.38 0.39 0.41 0.43 0.45 0.46 0.49", "r²SCAN, half a hole": "0.00 0.00 0.00 0.02 0.05 0.11 0.22 0.34 0.44 0.56 0.68 0.70 0.68 0.70 0.75 0.93 1.15 1.18 1.02 0.89 0.90 0.87 0.72 0.63 0.59 0.51 0.41 0.37 0.41 0.45 0.48 0.46 0.44 0.44 0.43 0.44 0.46 0.48 0.48 0.52 0.58", "LAK, whole hole": "0.00 0.00 0.00 0.00 0.03 0.08 0.18 0.30 0.42 0.53 0.64 0.69 0.66 0.70 0.79 0.92 1.01 0.90 0.74 0.63 0.63 0.64 0.57 0.47 0.43 0.40 0.35 0.30 0.30 0.35 0.39 0.40 0.38 0.37 0.37 0.38 0.40 0.42 0.44 0.45 0.49"}, "peaks_in_eV_(and_Mb)": {"r²SCAN, whole hole": "536.1 (1.04), 543.3 (0.41)", "r²SCAN, half a hole": "536.3 (1.19), 543.0 (0.48)", "LAK, whole hole": "536.0 (1.01)"}, "edge_eV": {"r²SCAN, whole hole": 531.35, "r²SCAN, half a hole": 531.12, "LAK, whole hole": 531.3}, "mean_energy_eV": {"r²SCAN, whole hole": 538.6, "r²SCAN, half a hole": 538.7, "LAK, whole hole": 538.56}}, "absorption_with_the_defect": {"cross-section_in_Mb_at_every_0.5_eV_from_528_eV": {"r²SCAN, whole hole": "0.00 0.00 0.00 0.00 0.00 0.00 0.00 0.02 0.05 0.12 0.22 0.32 0.42 0.52 0.57 0.61 0.69 0.83 0.92 0.91 0.95 1.16 1.26 1.13 1.04 1.08 0.95 0.71 0.55 0.45 0.38 0.38 0.38 0.35 0.31 0.29 0.31 0.34 0.37 0.40 0.40", "r²SCAN, half a hole": "0.00 0.00 0.00 0.00 0.00 0.00 0.02 0.04 0.09 0.16 0.23 0.30 0.39 0.50 0.54 0.52 0.56 0.65 0.72 0.72 0.76 0.88 0.98 1.03 1.11 1.26 1.38 1.34 1.08 0.77 0.66 0.64 0.56 0.46 0.39 0.37 0.39 0.41 0.44 0.45 0.45", "LAK, whole hole": "0.00 0.00 0.00 0.00 0.00 0.00 0.00 0.01 0.04 0.11 0.21 0.30 0.39 0.49 0.58 0.64 0.72 0.85 0.95 0.92 0.91 1.09 1.24 1.13 0.98 0.98 0.93 0.72 0.56 0.45 0.37 0.36 0.37 0.35 0.32 0.29 0.30 0.33 0.36 0.39 0.40"}, "peaks_in_eV_(and_Mb)": {"r²SCAN, whole hole": "538.9 (1.26)", "r²SCAN, half a hole": "541.1 (1.39)", "LAK, whole hole": "537.1 (0.95), 539.0 (1.24)"}, "edge_eV": {"r²SCAN, whole hole": 533.15, "r²SCAN, half a hole": 533.11, "LAK, whole hole": 533.22}, "mean_energy_eV": {"r²SCAN, whole hole": 539.62, "r²SCAN, half a hole": 540.24, "LAK, whole hole": 539.61}}, "change_from_the_perfect_film_eV": {"edge": {"r²SCAN, whole hole": 1.8, "r²SCAN, half a hole": 2.0, "LAK, whole hole": 1.92}, "mean energy": {"r²SCAN, whole hole": 1.02, "r²SCAN, half a hole": 1.53, "LAK, whole hole": 1.05}}, "run_times": ["r²SCAN ground state, with core levels and field gradients, in VASP, 2 runs (153 to 154 atoms): 411 to 536 s each on 16 vCPUs (Intel Xeon).", "r²SCAN single point with a core hole, and its absorption at that density, in VASP, 2 runs (153 to 154 atoms): 1,580 to 2,735 s each on 16 vCPUs (AMD EPYC, Intel Xeon).", "r²SCAN single point with half a core hole, and its absorption at that density, in VASP, 2 runs (153 to 154 atoms): 1,630 to 2,749 s each on 16 vCPUs (AMD EPYC, Intel Xeon).", "LAK single point with a core hole, and its absorption at that density, in VASP, 2 runs (153 to 154 atoms): 1,924 to 2,384 s each on 16 vCPUs (AMD EPYC).", "LAK ground state, with core levels and field gradients, in VASP, 2 runs (153 to 154 atoms): 496 to 790 s each on 16 vCPUs (AMD EPYC, Intel Xeon)."]}